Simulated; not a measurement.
{"formula": "Nb5VRu4", "space_group": "P4/mmm", "property": "orbital make-up of the electronic states", "method": {"name": "r²SCAN, with Löwdin's projections of the states", "program": "our DFT code", "known_error": "In our tests on 61 crystals, our DFT code and VASP agreed within 0.05 eV on a centre and 1 point on a share nine times in ten, but another choice of orbitals often changes a share by 10 to 60% of itself, and typically moves a centre by 0.1 eV, or by 0.3 for an early metal's d and 0.7 for a metal's p."}, "notes": ["Our DFT code projects the states on free atoms' orbitals, made orthogonal by Löwdin's method, and our own script averages over energy, so counts and shares are approximate.", "A shell's centre is the mean energy of the middle 80% of its filled states, over all its element's atoms, and its marks are the means around their 10% and 90% points. Its count includes its share of the bonds, so a formally empty shell has one too.", "Energies are from the Fermi level, and states are counted down to −12 eV, or −17 for Nb 4d and V 3d. A shell may have gaps between its marks, so its centre is a mean and needn't be a level. Weight in a distant band can pull a mark far out, and the centre too.", "Densities of states are of both spins, and are converged to about 5%, except beside narrow peaks and in dips. Those at the Fermi level are averaged over about 0.1 eV, so beside a steep edge they take in its tail.", "The rest of the states lies in shells that aren't named, such as most elements' outer s, or in no orbital, as between the atoms. Most metals' empty p shells aren't projected on, so their neighbours' counts and shares take in part of that weight."], "caution": "The crystal's structure or ground state is in some doubt; see the notes after the results.", "values": {"filled_shells": {"Nb 4d": {"electrons_per_atom": 4.1, "centre_eV": -3.09, "lower_mark_eV": -5.1, "upper_mark_eV": -0.8}, "V 3d": {"electrons_per_atom": 3.9, "centre_eV": -1.46, "lower_mark_eV": -3.3, "upper_mark_eV": -0.4}, "Ru 4d": {"electrons_per_atom": 7.3, "centre_eV": -3.46, "lower_mark_eV": -5.1, "upper_mark_eV": -1.5}}, "states_at_the_fermi_level_per_eV_per_atom": 0.96, "mean_states_per_eV_per_atom_in_ranges_from_the_fermi_level": {"−1.5 to 0 eV": 0.66, "−0.3 to 0 eV": 0.71, "0 to 0.3 eV": 1.24, "0 to 1.5 eV": 1.39}, "shares_at_the_fermi_level_percent": {"Nb 4d": 52, "Ru 4d": 32, "V 3d": 10, "the rest": 7}, "states_at_the_fermi_level_per_eV_per_atom_of_its_element": {"Nb 4d": 1.0, "V 3d": 0.92, "Ru 4d": 0.77}}, "structure": {"cell": {"a": 3.162, "c": 15.744}, "sites": [["Nb", "1a", 0, 0, 0], ["Nb", "2g", 0, 0, 0.2005], ["Nb", "2g", 0, 0, 0.4036], ["V", "1d", 0.5, 0.5, 0.5], ["Ru", "2h", 0.5, 0.5, 0.1001], ["Ru", "2h", 0.5, 0.5, 0.2979]], "relaxed_in": "r²SCAN", "starting_structure": "a calculated one from the Alexandria database"}, "ground_state": {"method": "r²SCAN", "program": "our DFT code", "energy_above_hull_meV_per_atom": 71, "magnetic_order": "antiferromagnetic", "kind_of_order_is_decided_in_this_method": false}, "notes_on_the_results": {"notes": ["Within 1.5 eV of the Fermi level the density of states, per eV and atom and averaged over about 0.1 eV, is highest (1.66) at +0.50 eV. Within 1.5 eV of the Fermi level it is lowest (0.50) at −0.40 eV.", "The remaining notes are on the crystal's structure and ground state.", "Started from a learned potential's guess instead, DFT relaxes the crystal into another form, with space group P4/mmm and 15.79 Å³ per atom, which is 4 meV per atom lower.", "The magnetic order is undecided, since the lowest states are too close to rank with confidence. DFT often gives a metal weak moments that the real one lacks, so this one's may not be real.", "The ground state leaves out spin–orbit coupling, which is strong on Ru, and can change or remove the moments, and with them the order and any gap."]}, "run_times": {"this_property": ["Our DFT code, r²SCAN single point with density of states (20 atoms, 363 k-points, 1,323-point k-mesh for the density of states, spin-polarised): 2.7 min on 16 vCPUs (Intel Xeon)."]}}